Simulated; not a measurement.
{"formula": "CrFe3", "space_group": "Immm", "property": "electric field gradients and quadrupole couplings", "method": {"name": "r²SCAN", "program": "dft", "known_error": "In our tests on 74 crystals, none a known magnet or with a U, 83 quadrupole couplings lay typically 10% from the measured ones, but small ones can be far off, and in four salts with nearly degenerate d orbitals Fe's Mössbauer splittings were mostly 1.6 to 3 times too large."}, "notes": ["The gradients are for atoms at rest. Vzz is the tensor's principal value of largest size. A coupling is the size of eQVzz/h, for the isotope's tabulated quadrupole moment Q (Stone, IAEA, INDC(NDS)-0833, 2021). A site's number counts its element's sites in the structure's order.", "The gradients are those of the magnetic state, whose order, uneven filling of the orbitals or slight distortion can give a site a gradient or an asymmetry that the structure's symmetry forbids. Where it makes a site's atoms differ, the largest is given. An NQR line leaves out the hyperfine field of that order, which would split it.", "The remaining notes are on the crystal's structure and ground state.", "r²SCAN puts the magnetic metals Cr, Fe and Co too low in energy beside many of their compounds, so one that has been made can seem unstable, most of all where that element is among its competing phases.", "r²SCAN can give a metal moments that are too large, or that the real one lacks, and can choose the wrong order."], "caution": "Some of these results are doubtful; see the notes after them.", "values": {"sites": {"Cr": {"Vzz_1e21_V_per_m2": 0.95, "asymmetry": 0.28, "Vzz_axis": "along a", "isotope": "53Cr", "quadrupole_coupling_size_MHz": 3.44, "highest_NQR_line_MHz": 1.74}, "Fe1": {"Vzz_1e21_V_per_m2": -4.85, "asymmetry": 0.72}, "Fe2": {"Vzz_1e21_V_per_m2": 2.51, "asymmetry": 0.05}}}, "structure": {"cell": {"a": 2.917, "b": 4.012, "c": 8.078}, "sites": [["Cr", "2a", 0, 0, 0], ["Fe", "2c", 0.5, 0.5, 0], ["Fe", "4j", 0.5, 0, 0.2526]], "relaxed_in": "r²SCAN", "starting_structure": "a calculated one from the Alexandria database"}, "ground_state": {"method": "r²SCAN", "program": "dft", "energy_above_hull_meV_per_atom": 122, "magnetic_order": "ferrimagnetic"}, "notes_on_the_results": {"notes": ["By Löwdin's projections, Cr's d orbitals hold 5.17 electrons, and dxy + dx²−y² − (dxz + dyz)/2 − dz² is −0.07, with z along the axis of Vzz. These counts move charge from anions to cations, so they compare only between sites with like neighbours, and to about 0.03 electron. A positive imbalance makes Vzz more positive, but uneven p orbitals, which aren't counted, often outweigh it.", "At Fe1 and Fe2, a coarser mesh of k-points may change the gradient by up to a quarter, or by 0.04 × 10²¹ V/m² where it is small."]}, "run_times": {"this_property": ["r²SCAN single point with electric field gradients, 2 runs (4 atoms, spin-polarised): 68 s (8,000 k-points) and 2.7 min (21,952 k-points) on 16 vCPUs (Intel Xeon).", "r²SCAN single point (4 atoms, 4,320 k-points, spin-polarised): 51 s on 16 vCPUs (Intel Xeon).", "Together these used 75 vCPU-minutes."]}}